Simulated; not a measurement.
{"formula": "CuGaS2", "space_group": "I-42d", "property": "a first look at the phonon spectrum and its stability", "method": {"name": "harmonic phonons in a learned potential, starting from the crystal as relaxed in r²SCAN", "program": "the learned potential PET-OMAD", "settings": {"potential": "PET-OMAD"}, "run_in": "PET-OMAD", "by_quantity": ["standard entropy: PET-OMAD, harmonic, on a structure that the potential relaxed and DFT didn't, at 298 K", "heat capacity: PET-OMAD, harmonic, at constant volume, on a structure that the potential relaxed and DFT didn't, at 298 K", "highest phonon at Γ without LO–TO splitting: PET-OMAD, harmonic, on a structure that the potential relaxed and DFT didn't"], "in_general": "The potential, and not DFT, relaxes the crystal. Force constants come from moving each atom in a supercell. A potential has no electric fields or spins, so the LO–TO splitting is missing. In PET-MAD, 14 of 217 non-magnetic crystals known at room temperature have imaginary modes, and nine in ten of the stable ones' entropies lie within 8% of measured ones (CRC Handbook; Robie and Hemingway, 1995). The potential gives the forces, and no DFT is run. Our own scripts relax the crystal, and find the force constants and frequencies at the calculated wavevectors. phonopy interpolates, and the scripts sum over its modes."}, "notes": ["Dispersion: every mode's frequency in cm⁻¹ along three lines from Γ, in the reciprocal axes of the conventional cell, up to the wave that doubles the primitive cell. A point with * is interpolated."], "structure": {"cell": {"a": 5.319, "c": 10.513}, "sites": [["Cu", "4a", 0, 0, 0], ["Ga", "4b", 0, 0, 0.5], ["S", "8d", 0.2501, 0.25, 0.125]], "relaxed_in": "r²SCAN", "starting_structure": "a measured one from the Crystallography Open Database"}, "values": {"has_no_imaginary_phonon_by_a_learned_potential": true, "lowest_optical_phonon_at_Γ_(negative_if_imaginary)_by_a_learned_potential_in_cm⁻¹": 78, "highest_phonon_at_Γ_without_the_LO_shift_by_a_learned_potential_in_cm⁻¹": 351, "lowest_phonon_among_the_waves_that_double_the_cell_(negative_if_imaginary)_by_a_learned_potential_in_cm⁻¹": 64, "most_imaginary_phonon_(negative_or_0_if_there_is_none)_by_a_learned_potential_in_cm⁻¹": 0, "top_of_the_phonon_spectrum_by_a_learned_potential_in_cm⁻¹": 368, "mean_phonon_frequency_by_a_learned_potential_in_cm⁻¹": 213, "ratio_of_the_lowest_phonon_gap's_upper_edge_to_its_lower_(1_if_there_is_no_gap)_by_a_learned_potential": 1.35, "zero-point_energy_by_a_learned_potential_in_meV_per_atom": 39.7, "vibrational_entropy_at_298_K_by_a_learned_potential_in_J/(K·mol_of_atoms)": 29.9, "harmonic_heat_capacity_at_298_K_by_a_learned_potential_in_J/(K·mol_of_atoms)": 22.4}, "notes_on_the_results": {"notes": ["Harmonic phonons in the learned potential PET-OMAD, which learned PBEsol, from moving each atom in a supercell at least 14 Å across. The potential itself relaxed the crystal, to 18.27 Å³ per atom, and every value here is for that structure, which DFT didn't relax. The potential has no electric fields, so a polar insulator's LO–TO splitting is missing, and the top of its spectrum may be too low.", "Stability: no mode is imaginary at the wavevectors that were calculated, and the interpolation finds none between them, though it can miss a weak instability to a uniform strain.", "At Γ the optical modes are at 78 (×2), 98, 105, 114 (×2), 172 (×2), 193, 262, 273 (×2), 297, 305, 324 (×2), 334, 344 (×2), 348 and 351 cm⁻¹. The whole spectrum's top is 368 cm⁻¹.", "On the zone's boundary, where a wave doubles the cell, the lowest mode at each point is 64 cm⁻¹ at q = (1/2, 1/2, 0), 68 cm⁻¹ at q = (1/2, 0, 1/2) and 70 cm⁻¹ at q = (0, 0, 1). The softest has 63% of its kinetic energy on Cu, 23% on S and 14% on Ga. Cu moves furthest. Here q is in the reciprocal axes of the conventional cell.", "Branches, with each element's share of their kinetic energy: 12 from 0 to 193 cm⁻¹ (45% Cu, 38% Ga, 18% S); 12 from 262 to 368 cm⁻¹ (82% S, 12% Ga). The gap between them is 69 cm⁻¹ wide, and the frequency of its upper edge is 1.35 times that of its lower edge.", "The mean frequency is 213 cm⁻¹. By element it is 122 for Cu, 174 for Ga and 278 for S. At 298 K the root-mean-square displacement along one axis, averaged over all directions, is 0.122 Å for Cu, 0.098 Å for Ga and 0.097 Å for S.", "The zero-point energy is 39.7 meV per atom, and the vibrational free energy, with it, is −7 meV per atom at 298 K, −129 at 600 K and −349 at 1000 K. At 298 K the entropy is 29.9 and the heat capacity at constant volume 22.4 J/(K·mol of atoms), which is 90% of 3R. These leave out anharmonicity, thermal expansion and any part of the electrons or spins.", "Along (ζ, 0, 0), ζ = 0: 0 (×3), 78 (×2), 98, 105, 114 (×2), 172 (×2), 193, 262, 273 (×2), 297, 305, 324 (×2), 334, 344 (×2), 348, 351; ζ = 1/4*: 41, 48, 76, 79, 82, 94, 104, 114, 115, 169, 171, 188, 265, 275, 277, 294, 301, 316, 333, 337, 340, 351, 355, 356; ζ = 1/2: 69, 72, 72, 78, 96, 100, 108, 110, 135, 160, 170, 179, 266, 279, 284, 285, 297, 313, 332, 335, 352, 353, 357, 358; ζ = 3/4*: 68, 74, 77, 85, 89, 94, 96, 98, 148, 149, 174, 179, 268, 277, 280, 285, 308, 319, 334, 337, 347, 348, 355, 358; ζ = 1: 70 (×2), 78 (×2), 90 (×2), 90 (×2), 142 (×2), 179 (×2), 274 (×2), 280 (×2), 328 (×2), 334 (×2), 339 (×2), 358 (×2).", "Along (ζ, ζ, 0), ζ = 0: as above; ζ = 1/8*: 24, 33, 59, 78, 82, 95, 104, 112, 117, 171, 171, 190, 263, 274, 275, 295, 303, 319, 332, 333, 343, 344, 353, 356; ζ = 1/4: 44, 64, 74, 77, 89, 100, 103, 112, 115, 166, 171, 185, 267, 275, 278, 291, 303, 315, 332, 339, 342, 346, 358, 363; ζ = 3/8*: 60, 68, 68, 75, 81, 84, 102, 108, 141, 162, 175, 182, 268, 274, 279, 285, 312, 317, 334, 335, 344, 347, 355, 358; ζ = 1/2: 64 (×2), 68 (×2), 75 (×2), 105 (×2), 157 (×2), 179 (×2), 270 (×2), 281 (×2), 321 (×2), 333 (×2), 344 (×2), 352 (×2).", "Along (0, 0, ζ), ζ = 0: as above; ζ = 1/4*: 26 (×2), 40, 78 (×2), 98, 104, 112 (×2), 173 (×2), 190, 268, 273 (×2), 297, 308, 325 (×2), 331, 344 (×2), 351, 356; ζ = 1/2: 48 (×2), 75, 78 (×2), 97, 99, 105 (×2), 175 (×2), 180, 274 (×2), 274, 294, 315, 327 (×2), 328, 342 (×2), 353, 366; ζ = 3/4*: 64 (×2), 77 (×2), 89, 93, 96 (×2), 113, 165, 178 (×2), 274 (×2), 277, 287, 323, 328, 331 (×2), 340 (×2), 353, 367; ζ = 1: 70 (×2), 78 (×2), 90 (×2), 90 (×2), 142 (×2), 179 (×2), 274 (×2), 280 (×2), 328 (×2), 334 (×2), 339 (×2), 358 (×2)."]}, "run_times": {"this_calculation": ["The learned potential PET-OMAD, relaxation, and finite-displacement phonons in a supercell (256 atoms, 48 displacements): 26 s on 4 vCPUs (AMD EPYC).", "phonopy, phonon spectrum and thermal properties from given force constants (8 atoms): 2 s on 4 vCPUs (AMD EPYC).", "phonopy, phonon dispersion from given force constants (8 atoms): 2 s on 4 vCPUs (AMD EPYC).", "Together these used 2.0 vCPU-minutes."]}}